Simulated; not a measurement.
{"formula": "Ba2CaCuSb2F14", "space_group": "C2/c", "property": "Mössbauer parameters", "of": {"nucleus": "121Sb"}, "method": {"name": "r²SCAN", "program": "dft", "known_error": "In our tests its isomer shifts missed 16 measured ones by 0.5 mm/s on average, and its quadrupole couplings missed 83 measured ones of various elements, three of them Sb's, by 10% in the median."}, "notes": ["The parameters are for atoms at rest. Velocities are for the γ ray of 37.13 keV. They are calculated without the U, on the structure and in the magnetic order that r²SCAN+U gave. The coupling is eQVzz, for the ground level's tabulated quadrupole moment Q of −543 mb (Stone, IAEA, INDC(NDS)-0833, 2021).", "The hyperfine field rests on the calculated magnetic order, leaves out its orbital and dipolar parts, and isn't given as a value. At Sb in Pd₂MnSb it was 15% too large (Phys. Rev. C 13, OSTI 7362589).", "The isomer shift is against InSb, from the density at the nucleus by a straight line that is fitted to the measured shifts of 16 sites. In our tests that line put InSb itself at +0.47 mm/s, and not at zero. How well it ranks similar crystals hasn't been tested.", "Spin–orbit coupling is left out, which can move the gradients at and beside Sb. In our tests it moved some heavy elements' by next to nothing, and Bi's in Bi₂Se₃ by over half.", "The gradients are those of the magnetic state, whose order, uneven filling of the orbitals or slight distortion can give a site a gradient or an asymmetry that the structure's symmetry forbids.", "The remaining notes are on the crystal's structure and ground state.", "In our tests on five chlorides and bromides, the gap in r²SCAN with a U was up to 1.5 eV too narrow. We have tested no fluoride, whose gap may be several eV too narrow.", "r²SCAN+U can choose the wrong magnetic order, or give one to a crystal that really has none."], "caution": "The crystal's structure or ground state is in some doubt; see the notes after the results.", "structure": {"cell": {"a": 14.21, "b": 5.315, "c": 16.442, "beta": 92.94}, "sites": [["Ba", "8f", 0.1721, 0.4232, 0.1199], ["Ca", "4e", 0, 0.9539, 0.25], ["Cu", "4a", 0, 0, 0], ["Sb", "8f", 0.1217, 0.4607, 0.3748], ["F", "8f", 0.0096, 0.3878, 0.6678], ["F", "8f", 0.0244, 0.1036, 0.113], ["F", "8f", 0.0718, 0.2909, 0.5194], ["F", "8f", 0.1189, 0.2452, 0.2615], ["F", "8f", 0.1531, 0.2335, 0.9554], ["F", "8f", 0.1549, 0.2663, 0.7954], ["F", "8f", 0.2294, 0.0781, 0.626]], "relaxed_in": "r²SCAN+U (U = 3 eV on Cu)", "starting_structure": "a calculated one from the Materials Project"}, "values": {"sites": {"Sb": {"isomer_shift_mm_per_s": -8.83, "quadrupole_coupling_mm_per_s": 8.55, "Vzz_1e21_V_per_m2": -19.5, "asymmetry": 0.21, "Vzz_axis": "towards a neighbouring F", "contact_hyperfine_field_T": null}}}, "ground_state": {"method": "r²SCAN+U", "program": "dft", "energy_above_hull_meV_per_atom": 68, "magnetic_order": "ferromagnetic", "kind_of_order_is_decided_in_this_method": false}, "notes_on_the_results": {"notes": ["At Sb the calculation gives a contact hyperfine field of −0.7 T, counted as positive along the crystal's net spin moment.", "By Löwdin's projections, Sb's valence shell holds 1.78 s and 1.46 p electrons, of which the p orbital along the axis of Vzz holds 0.59 electrons, and the two across it 0.44 each on average. These counts move charge from anions to cations, so they compare only between sites with like neighbours, and to about 0.03 electron. In our tests an imbalance of under 0.2 electron followed the gradient poorly. In a few test crystals an s electron was worth about −19 mm/s of shift, and a p electron +1.", "The remaining notes are on the crystal's structure and ground state.", "The crystal's relaxation moved far from the starting structure.", "The magnetic order is undecided, since the lowest states are too close to rank with confidence.", "The electrons with a U may settle in several states, and this is the lowest that a search found in this cell."]}, "run_times": {"this_property": ["r²SCAN single point, 3 runs (40 atoms, spin-polarised): from 28 s (15 k-points) to 1.9 min (80 k-points) on 16 vCPUs (AMD EPYC), summing to 3.7 min.", "r²SCAN single point with electric field gradients (40 atoms, 80 k-points, spin-polarised): 87 s on 16 vCPUs (AMD EPYC).", "Together these used 82 vCPU-minutes."]}}